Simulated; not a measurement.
{"formula": "BaAg2Sb2", "space_group": "P4/nmm", "property": "relaxed structure and formation energy", "method": {"name": "r²SCAN+rVV10", "program": "dft"}, "notes": ["A learned potential took the relaxation's first steps, and DFT finished it. No distortion of lower symmetry was looked for, except any that an order of spins or orbitals brings, so the crystal may be unstable against one.", "The values with spin–orbit coupling rest on a further run, with no atom moved. All the others leave it out.", "The hull is built from a list of measured and predicted phases of these elements, in the same method. Most of those were relaxed by a learned potential and then loosely by DFT, which in a few left the potential's cell as it was.", "In our tests the cohesive energies of 22 transition metals missed by 0.4 eV per atom on average, and a compound carries its elements' errors in proportion.", "The states at the Fermi level are averaged over about 0.1 eV.", "A label such as Ag1 counts that element's sites, in the structure's order.", "The formation energy is relative to bcc Ba, fcc Ag and rhombohedral Sb."], "values": {"formation_energy_eV_per_atom": -0.577, "energy_above_hull_meV_per_atom": 6, "cohesive_energy_eV_per_atom": 3.41, "band_gap_eV": 0.0, "states_at_fermi_level_per_eV_per_atom": 0.33, "unenhanced_sommerfeld_coefficient_mJ_per_K2_per_mol_of_atoms": 0.77, "density_g_per_cm3": 7.39, "volume_Å3_per_atom": 26.8, "magnetic_order": "none", "formation_energy_with_spin_orbit_eV_per_atom": -0.578, "band_gap_with_spin_orbit_eV": 0.0, "states_at_fermi_level_with_spin_orbit_per_eV_per_atom": 0.33, "dimensions_of_bonding": 3, "is_polar": false, "nearest_neighbours_Å": {"Ag–Sb": 2.72, "Ba–Sb": 3.63}, "neighbours": {"Ba": "8 Sb (4 at 3.63 and 4 at 3.84 Å) and 8 Ag at 3.69 Å [1 more Sb at 4.34 Å]", "Ag1": "4 Sb at 2.85 Å, 4 Ag at 3.40 Å and 4 Ba at 3.69 Å", "Ag2": "5 Sb (1 at 2.72 and 4 at 2.86 Å) and 4 Ba at 3.69 Å", "Sb1": "4 Ag at 2.86 Å, 4 Sb at 3.40 Å and 4 Ba at 3.84 Å [distorted cuboctahedron]", "Sb2": "5 Ag (1 at 2.72 and 4 at 2.85 Å) and 4 Ba at 3.63 Å [1 more Ba at 4.34 Å]"}, "lowest_mixture_of_other_formulas": [{"formula": "BaSb3", "space_group": "C2/m", "share_of_atoms": 0.4, "formation_energy_eV_per_atom": -0.695, "structure_is_from": "the Materials Project"}, {"formula": "BaAgSb", "space_group": "P6_3/mmc", "share_of_atoms": 0.3, "formation_energy_eV_per_atom": -0.925, "structure_is_from": "the Materials Project"}, {"formula": "Ag", "share_of_atoms": 0.3}], "energy_above_that_mixture_meV_per_atom": -21}, "structure": {"origin_choice": 2, "cell": {"a": 4.807, "c": 11.6}, "sites": [["Ba", "2c", 0.25, 0.25, 0.2419], ["Ag", "2a", 0.75, 0.25, 0], ["Ag", "2c", 0.25, 0.25, 0.6338], ["Sb", "2b", 0.75, 0.25, 0.5], ["Sb", "2c", 0.25, 0.25, 0.8682]], "relaxed_in": "r²SCAN+rVV10", "before_relaxation": {"source": "a calculated one, made by putting other elements into a structure from the Materials Project or the Crystallography Open Database and relaxing it with the learned potential PET-OMat", "space_group": "P2_1/m", "cell": {"a": 4.855, "b": 4.869, "c": 11.753, "beta": 90.08}, "sites": [["Ba", "2e", 0.2456, 0.25, 0.2566], ["Ag", "2e", 0.2474, 0.25, 0.865], ["Ag", "2e", 0.7742, 0.25, 0.4996], ["Sb", "2e", 0.2707, 0.25, 0.6309], ["Sb", "2e", 0.749, 0.25, 0.0002]]}}, "notes_on_the_results": {"notes": ["The crystal's relaxation began in space group P2_1/m with 10 atoms in the primitive cell, and ended within 0.03 Å of the higher symmetry of space group P4/nmm.", "The crystal lies 6 meV per atom above another structure of this formula, one from our own calculations in space group C2/m. That structure has a formation energy of −0.583 eV per atom and 26.9 Å³ per atom, and is listed with 5 atoms in its primitive cell. On its own mesh of k-points, that structure's gap is zero in r²SCAN+rVV10.", "The relaxed crystal is itself among the listed phases, one built by analogy with a form of BaCu₂Sb₂.", "No lower state came from starting with parallel spins."], "on_the_method": {"known_error": "On compounds with a large volume per atom in our tests, it missed measured formation enthalpies by 0.06 eV per atom and volumes by 1.7% on average. Its competing phases and elements may have used any of our builds. Put on one zero, their energies agreed within 0.13 meV per atom in nine of ten, but about one magnetic run in fifty ended in another state."}}, "run_times": {"relaxation_and_ground_state": ["The learned potential PET-MAD, first guess at the structure, which DFT may not use (10 atoms): 11 s on 4 vCPUs (AMD EPYC).", "r²SCAN+rVV10 single point, 3 runs (10 atoms): from 10 s (120 k-points, light settings) to 25 s (32 k-points, spin-polarised) on 4 vCPUs (Intel Xeon), summing to 59 s.", "r²SCAN+rVV10 single point (10 atoms, 120 k-points, spin-polarised, light settings): 11 s on 16 vCPUs (AMD EPYC).", "r²SCAN+rVV10 relaxation, 2 runs (10 atoms): 17 s (144 k-points, 6 steps) and 19 s (300 k-points, 4 steps) on 16 vCPUs.", "r²SCAN+rVV10 single point with band energies (10 atoms, 168 k-points, bands at 244 k-points): 68 s on 4 vCPUs (Intel Xeon Platinum 8488C).", "r²SCAN+rVV10 single point with density of states (10 atoms, 72 k-points, 576-point k-mesh for the density of states): 12 s on 16 vCPUs (Intel Xeon 6975P-C).", "r²SCAN+rVV10+SOC single point with density of states (10 atoms, 72 k-points, 576-point k-mesh for the density of states): 39 s on 16 vCPUs (AMD EPYC).", "Together these used 35 vCPU-minutes."]}}